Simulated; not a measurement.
{"formula": "CuMnScSe3", "space_group": "P2_1/m", "property": "band gap and magnetic moments under pressure", "method": {"name": "r²SCAN, from cells of slightly less and more volume with the shape and atoms relaxed, at 0 K", "program": "dft", "known_error": "In our tests of r²SCAN on nine mostly stiff crystals without moments, the gap's dE/d ln V was on average 1.0 eV from the measured one and its dE/dP 7 meV per GPa, though a soft crystal's error per GPa can be many times that, and those tests say nothing of a magnet's slopes."}, "notes": ["The remaining notes are on the crystal's structure and ground state.", "r²SCAN can choose the wrong magnetic order, or give one to a crystal that really has none."], "caution": "Some of these results are doubtful; see the notes after them.", "structure": {"cell": {"a": 7.372, "b": 3.735, "c": 8.959, "beta": 101.43}, "sites": [["Cu", "2e", 0.0841, 0.25, 0.0794], ["Mn", "2e", 0.2035, 0.25, 0.7816], ["Sc", "2e", 0.6759, 0.25, 0.6745], ["Se", "2e", 0.069, 0.25, 0.3441], ["Se", "2e", 0.5955, 0.25, 0.3538], ["Se", "2e", 0.7269, 0.25, 0.9834]], "relaxed_in": "r²SCAN", "starting_structure": "a calculated one from the Open Quantum Materials Database"}, "values": {"gap_slope_with_pressure_meV_per_GPa": -21.4, "gap_slope_with_log_volume_eV": 1.34, "least_direct_gap_slope_with_log_volume_eV": 1.34, "log_moment_slope_with_log_volume": 0.08, "hydrostatic_bulk_modulus_GPa": 62.7}, "ground_state": {"method": "r²SCAN", "program": "dft", "energy_above_hull_meV_per_atom": 81, "band_gap_eV": 0.48, "magnetic_order": "antiferromagnetic"}, "notes_on_the_results": {"notes": ["With 2% less and more volume (steps of 0.02 in ln V), and the shape and atoms relaxed, in the same magnetic order, the pressure changes by +1.31 and −1.19 GPa, which is a bulk modulus of 62.7 GPa. Each 1% of volume changes a by 0.41%, b by 0.26% and c by 0.33%, and the angles too.", "The r²SCAN gap changes by −28 meV when squeezed and by +26 meV when stretched, so dE/d ln V is 1.34 eV and dE/dP is −21.4 meV per GPa.", "The gap stays direct, so the least direct gap has nearly the same slope.", "The integral of the spin density's size, which is 0.83 μB per atom, changes by −0.16% when squeezed and by +0.15% when stretched, so d ln m/d ln V is 0.08.", "In this method a strain lowers the structure's energy, so it is mechanically unstable, and these results are for it with its symmetry kept.", "The remaining notes are on the crystal's structure and ground state.", "Without a U, the gap in r²SCAN of a compound with moments on an open d shell can be several times too narrow."]}, "run_times": {"this_property": ["r²SCAN relaxation in a fixed cell, 7 runs (24 atoms, 80 k-points, spin-polarised): from 32 s (4 steps) to 2.3 min (5 steps) on 16 vCPUs, summing to 10 min.", "r²SCAN single point with band energies, 3 runs (24 atoms, 80 k-points, spin-polarised): from 26 s (bands at 30 k-points) to 63 s (bands at 46 k-points) on 16 vCPUs, summing to 2.2 min.", "Together these used 3.4 vCPU-hours."]}}